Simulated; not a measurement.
{"formula": "IrAsSe", "space_group": "Pca2_1", "property": "Seebeck coefficient against doping and temperature", "of": {"carriers": "holes"}, "method": {"name": "Boltzmann equation at a constant relaxation time, on r²SCAN's bands with spin–orbit coupling", "program": "The DFT code and BoltzTraP2 26.3.1", "known_error": "In our only tests with gaps over 1 eV in r²SCAN, on three oxides and TiCoSb, whose gaps reach 2.2 eV, it fell short of all 14 measured coefficients, typically by a third."}, "notes": ["BoltzTraP2 interpolated the bands from 372 k-points that symmetry leaves distinct, and misses further points near the edges by about 3 meV.", "Each mass is that of one parabolic band with as many holes and the same conductivity or Seebeck coefficient.", "The values without an axis are for grains of all orientations side by side.", "While one sign of carrier conducts, the coefficient depends on how the relaxation time changes with energy, and not on its length. The second set of values has scattering in proportion to the density of states, which in doped crystals missed measurements by more, nearly always falling short, and sometimes had the wrong sign.", "Doping only moves the Fermi level in the static crystal's bands, which is crude at 10²¹ per cm³. Phonon drag and polarons are left out, and whether the crystal can be so doped or so heated isn't calculated.", "The remaining notes are on the crystal's structure and ground state.", "The gap in r²SCAN is typically 20 to 30% too narrow, by our tests."], "caution": "Some of these results are doubtful; see the notes after them.", "values": {"net_doping_per_cm3": [1e+18, 1e+19, 1e+20, 1e+21], "seebeck_coefficient_microvolt_per_K": {"300 K": [611, 415, 232, 85], "600 K": [723, 525, 330, 152], "900 K": [779, 585, 388, 200]}, "seebeck_coefficient_with_scattering_by_density_of_states_microvolt_per_K": {"300 K": [486, 292, 126, 29], "600 K": [623, 426, 234, 75], "900 K": [666, 499, 303, 124]}, "seebeck_coefficient_by_axis_microvolt_per_K": {"a": {"300 K": [593, 398, 218, 85], "600 K": [717, 519, 324, 151], "900 K": [776, 582, 385, 198]}, "b": {"300 K": [621, 425, 242, 91], "600 K": [730, 532, 336, 155], "900 K": [783, 589, 392, 202]}, "c": {"300 K": [624, 427, 238, 81], "600 K": [723, 525, 329, 149], "900 K": [778, 584, 386, 198]}}, "conductivity_over_relaxation_time_1e18_per_ohm_m_s": {"300 K": [0.036, 0.35, 3.4, 25], "600 K": [0.025, 0.25, 2.4, 20], "900 K": [0.018, 0.18, 1.8, 16]}, "conductivity_over_relaxation_time_by_axis_1e18_per_ohm_m_s": {"a": {"300 K": [0.042, 0.41, 3.8, 26], "600 K": [0.026, 0.26, 2.6, 21], "900 K": [0.019, 0.19, 1.8, 16]}, "b": {"300 K": [0.029, 0.29, 2.8, 23], "600 K": [0.022, 0.22, 2.1, 18], "900 K": [0.016, 0.16, 1.6, 14]}, "c": {"300 K": [0.036, 0.36, 3.6, 27], "600 K": [0.026, 0.26, 2.5, 21], "900 K": [0.019, 0.19, 1.9, 16]}}, "undoped_seebeck_coefficient_microvolt_per_K": {"900 K": -181}, "undoped_seebeck_coefficient_with_scattering_by_density_of_states_microvolt_per_K": {"900 K": -696}, "undoped_seebeck_coefficient_by_axis_microvolt_per_K": {"a": {"900 K": -160}, "b": {"900 K": -198}, "c": {"900 K": -187}}, "undoped_conductivity_over_relaxation_time_1e18_per_ohm_m_s": {"900 K": 0.0017}, "undoped_conductivity_over_relaxation_time_by_axis_1e18_per_ohm_m_s": {"a": {"900 K": 0.0018}, "b": {"900 K": 0.0016}, "c": {"900 K": 0.0019}}, "undoped_carriers_of_each_sign_per_cm3": {"900 K": 3.6e+16}, "fermi_level_below_the_valence_band_top_eV": {"300 K": [-0.1, -0.04, 0.02, 0.12], "600 K": [-0.3, -0.18, -0.05, 0.09], "900 K": [-0.52, -0.34, -0.16, 0.04]}, "conductivity_mass_in_electron_masses": {"300 K": [0.79, 0.8, 0.83, 1.1], "600 K": [1.1, 1.1, 1.2, 1.4], "900 K": [1.6, 1.6, 1.6, 1.8]}, "seebeck_mass_in_electron_masses": {"300 K": [2.5, 2.5, 2.7, 3.0], "600 K": [3.0, 3.0, 3.0, 3.1], "900 K": [3.1, 3.1, 3.1, 3.2]}, "highest_power_factor_over_relaxation_time_1e10_W_per_m_K2_s": {"300 K": 23, "600 K": 46, "900 K": 62}, "doping_at_that_power_factor_per_cm3": {"300 K": 3e+20, "600 K": 8e+20, "900 K": 1e+21}, "seebeck_coefficient_at_that_power_factor_microvolt_per_K": {"300 K": 147, "600 K": 168, "900 K": 200}, "gap_of_these_bands_eV": 1.39}, "structure": {"cell": {"a": 5.971, "b": 5.987, "c": 5.964}, "sites": [["Ir", "4a", 0.006, 0.2434, 0], ["As", "4a", 0.12, 0.1269, 0.3774], ["Se", "4a", 0.1161, 0.6353, 0.113]], "relaxed_in": "r²SCAN", "starting_structure": "a calculated one from the Open Quantum Materials Database"}, "ground_state": {"method": "r²SCAN", "program": "dft", "energy_above_hull_meV_per_atom": 0, "magnetic_order": "none"}, "notes_on_the_results": {"notes": ["The bands have a gap of 1.39 eV, against a gap of 1.43 eV without spin–orbit coupling.", "Within 0.3 eV of their top, the valence bands have maxima at a point near k = (0.4, 0.4, 0) (4 valleys, in one spin–orbit branch), at a point near k = (0, 0.42, 0.38) (4 valleys, in one spin–orbit branch, 0.03 eV lower), at a point near k = (0.38, 0, 0.42) (4 valleys, 0.04 eV lower), at a point near k = (0, 0.42, 0.4) (4 valleys, in one spin–orbit branch, 0.05 eV lower) and further off at other points. Here k is in the reciprocal axes of the conventional cell. Valleys with a barrier of under 15 meV between them count as one. Where the coupling parts the spins, a valley that is named for a point may lie beside it.", "At 900 K and light doping, the undoped crystal's own electrons and holes shrink the second set's values, which then hang on the gap.", "The undoped values hang on the gap, and the coefficient above all on the assumption that electrons and holes have the same relaxation time. At 900 K they hold only for a perfect crystal, since a real one's defects can outnumber so few carriers. At 300 and 600 K the gap is too wide for the sums to give them.", "The highest power factor is sought among the dopings of 10¹⁷ to 10²¹ per cm³ that give the coefficient the carriers' own sign, and leave the Fermi level within 0.5 eV of the gap. At 900 K it is still rising at one of those limits."]}, "run_times": {"this_property": ["r²SCAN+SOC single point with band energies, 4 runs (12 atoms, 54 k-points): from 24 s (bands at 6 k-points) to 2.2 min (bands at 200 k-points) on 16 vCPUs, summing to 4.4 min.", "BoltzTraP2, band interpolation and Boltzmann transport (12 atoms, 24 bands, 372 irreducible k-points): 16 s on 4 vCPUs (AMD EPYC).", "BoltzTraP2, band interpolation and search for valleys (12 atoms, 24 bands, 372 irreducible k-points): 17 s on 4 vCPUs (AMD EPYC).", "Together these used 72 vCPU-minutes."]}}